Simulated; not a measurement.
{"formula": "HgZn2Te3", "space_group": "Cc", "property": "self-trapping of a carrier as a small polaron", "of": {"carrier": "hole"}, "method": {"name": "r²SCAN+rVV10 supercell at one k-point, searched from several distortions in PBEsol, with the carrier's self-interaction avoided by taking its energy from an orbital of the distorted, neutral cell and its forces from a run with a twentieth of it", "program": "VASP 6.6.1, with our DFT code for the permittivities", "known_error": "In 34 cases in oxides and halides, of which only three were free holes, it agreed with measurement on whether a carrier traps itself."}, "notes": ["A starting distortion around a single atom was calculated for Te, and for no other element.", "Only a few of the crystal's bonds and sites were distorted, so a trap elsewhere isn't ruled out.", "The values leave out spin–orbit coupling.", "The remaining notes are on the crystal's structure and ground state.", "Without spin–orbit coupling, a narrow gap in r²SCAN+rVV10 of a compound of Sb, Te, Hg or Tl can be too wide as well as too narrow.", "With spin–orbit coupling a gap in r²SCAN+rVV10 is usually too narrow, so it needn't be nearer the real one than the gap without."], "structure": {"cell": {"a": 7.609, "b": 13.22, "c": 7.603, "beta": 109.23}, "sites": [["Hg", "4a", 0, 0.0868, 0], ["Zn", "4a", 0.0021, 0.2538, 0.5027], ["Zn", "4a", 0.0018, 0.417, 0.0013], ["Te", "4a", 0.1088, 0.418, 0.3689], ["Te", "4a", 0.1344, 0.2604, 0.871], ["Te", "4a", 0.1372, 0.0925, 0.3911]], "relaxed_in": "r²SCAN+rVV10", "starting_structure": "a calculated one from the Alexandria database"}, "values": {"trapping_energy_eV": 0.0}, "ground_state": {"method": "r²SCAN+rVV10", "program": "our DFT code", "energy_above_hull_meV_per_atom": 4, "magnetic_order": "none"}, "notes_on_the_results": {"notes": ["The supercell has 48 atoms, and its images lie 11.6 Å apart. In that cell, at one mean-value k-point, away from Γ, VASP relaxed five starting distortions with PBEsol, in which none bound the hole, and then the likeliest of them with r²SCAN+rVV10. In r²SCAN+rVV10, at that k-point, the undistorted cell's highest filled orbital is 78% on Te, 12% on Zn and 10% on Hg, counting only what lies within spheres about the atoms.", "No self-trapped hole was found. From the likeliest starting structure it spread too far to count as localised in both functionals, even when the forces that it exerts on the atoms were artificially increased. So the trapping energy is given as 0. A large polaron, wider than the cell, isn't ruled out."]}, "run_times": {"this_property": ["Our DFT code, r²SCAN single point, 2 runs (12 atoms): 9 s (3×3×3 k-mesh) and 48 s (5×5×5 k-mesh) on 4 vCPUs.", "Our DFT code, r²SCAN single point with band energies (12 atoms, 4×4×4 k-mesh, bands at 94 k-points): 43 s on 4 vCPUs (Intel Xeon 6975P-C).", "Our DFT code, r²SCAN single point with band energies (12 atoms, 4×4×4 k-mesh, bands at 5 k-points): 3 s on one H100 GPU.", "Our DFT code, r²SCAN DFPT Γ-point phonons, permittivity and Born charges with their ground state (12 atoms, 4×4×4 k-mesh, further k-points of its own for the field's response): 18 min on 4 vCPUs (Intel Xeon 6975P-C)."]}}